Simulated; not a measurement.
{"formula": "Sc4RhAl", "space_group": "F-43m", "property": "optical response and colour of a metal", "method": {"name": "r²SCAN", "program": "dft", "known_error": "In our tests on 21 metals, its reflectance near 633 nm missed the measured one by 4 percentage points in the median, but by 19 to 28 in copper, TiN and AuAl₂, and in an earlier test by 38 in VN."}, "notes": ["The spectrum is that of independent particles, without local fields or spin–orbit coupling. The free electrons' damping isn't calculated, but taken as 0.1 eV. The transitions between bands are smeared by 0.1 eV, and their lifetimes, which would smooth peaks and dips, are left out.", "A reflectance is a flat surface's at normal incidence, and the colour is that of its mirror reflection in daylight. They and ε are means over polarisations. The film is free-standing and has that mean ε, and the sunlight is AM1.5G. The sphere is far smaller than the wavelength, and a value for a range is a mean over photon energy. The dip is the lowest clear local minimum from 390 to 750 nm, and its place is only rough.", "The lowest plasmon is taken as the first energy at which ε₁ rises through zero with an ε₂ under 2, or under 5 if that zero is sharp. The strongest peak of energy loss can lie far higher. Over 8 eV ε₁ often grazes zero, so the plasmon can be many eV wide, and another zero could have counted. Its energy hasn't been tested against measurement."], "structure": {"cell": {"a": 12.592}, "sites": [["Sc", "16e", 0.104, 0.104, 0.104], ["Sc", "24f", 0.3125, 0, 0], ["Sc", "24g", 0.5554, 0.25, 0.25], ["Rh", "16e", 0.8928, 0.8928, 0.8928], ["Al", "16e", 0.3303, 0.3303, 0.3303]], "relaxed_in": "r²SCAN", "starting_structure": "a calculated one from the Alexandria database"}, "values": {"unscreened_plasma_energy_of_free_electrons_eV": 1.07, "lowest_plasmon_eV": 13.05, "interband_onset_eV": null, "reflectance_percent": {"450 nm": 50, "550 nm": 57, "633 nm": 53, "650 nm": 52}, "permittivity_at_633_nm": {"ε1": 1.4, "ε2": 20}, "dip_in_reflectance": {"wavelength_nm": 410, "reflectance_percent": 44}, "interband_ε2": {"0.5 eV": 80, "0.75 eV": 47, "1 eV": 47, "1.25 eV": 34, "1.5 eV": 25, "2 eV": 21, "3 eV": 10, "5 eV": 6.8}, "colour_CIELAB": {"L*": 80, "a*": -3, "b*": 5, "C*": 6}, "sunlight_absorbed_by_an_opaque_piece_percent": 42, "daylight_through_a_10_nm_film_percent": 24, "absorption_of_a_small_sphere_in_water_um2_per_um3": {"400 to 700 nm": 18, "700 to 1350 nm": 5.2}, "mean_interband_ε2_from_800_to_2500_nm": 43}, "ground_state": {"method": "r²SCAN", "program": "dft", "energy_above_hull_meV_per_atom": 0, "magnetic_order": "none"}, "notes_on_the_results": {"notes": ["The mean ε₁ first rises through zero at 0.62 eV, but with an ε₂ of 56 that is too damped to count as a plasmon. The lowest zero that is sharp, or has little loss, is the plasmon at 13.05 eV.", "Up to 8 eV, the mean ε₂ of the transitions between bands has a local peak of 8.7 at 5.3 eV. It is already over 1 at 0.3 eV, the lowest energy that is looked at, so no onset is given. A clear window, in which it stays under 1 just above the plasmon, is looked for only where the plasmon lies under 5 eV.", "Between 0.5 and 5 eV, a small sphere of it in water absorbs with its most prominent peak at 4.80 eV, where its cross-section for each volume is 72 μm² per μm³ and ε is −1.7 + 6.7i. The sphere's plasmon needs ε₁ near −3.5 and a small ε₂."]}, "run_times": {"this_property": ["r²SCAN single point with independent-particle optics (24 atoms, 5×5×5 k-mesh, 370 bands, k·p interpolation between the k-points): 3.2 min on 4 vCPUs (Intel Xeon)."]}}